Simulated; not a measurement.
{"formula": "Nb3WMn4", "space_group": "Pmmm", "property": "relaxed structure and formation energy", "method": {"name": "r²SCAN", "program": "dft", "known_error": "On alloys and other crystals with few anions or none in our tests, it missed measured formation enthalpies by 0.05 eV per atom and volumes by 1.5% on average. Its competing phases and elements may have used any of our builds. Put on one zero, their energies agreed within 0.13 meV per atom in nine of ten, but about one magnetic run in fifty ended in another state."}, "notes": ["A learned potential took the relaxation's first steps, and DFT finished it. No distortion of lower symmetry was looked for, except any that an order of spins or orbitals brings, so the crystal may be unstable against one.", "The values with spin–orbit coupling rest on a further run, with no atom moved. All the others leave it out.", "The hull is built from a list of measured and predicted phases of these elements, in the same method. Most of those were relaxed by a learned potential and then loosely by DFT, which in a few left the potential's cell as it was.", "In our tests the cohesive energies of 22 transition metals missed by 0.4 eV per atom on average, and a compound carries its elements' errors in proportion.", "The states at the Fermi level are averaged over about 0.1 eV.", "A label such as Nb1 counts that element's sites, in the structure's order.", "The formation energy is relative to bcc Nb, bcc W and antiferromagnetic δ-Mn (lower in r²SCAN than its usual form).", "Our list of phases has no other structure of this formula, so none was compared."], "structure": {"cell": {"a": 3.029, "b": 4.289, "c": 8.584}, "sites": [["Nb", "1a", 0, 0, 0], ["Nb", "2r", 0, 0.5, 0.2516], ["W", "1c", 0, 0, 0.5], ["Mn", "1f", 0.5, 0.5, 0], ["Mn", "1h", 0.5, 0.5, 0.5], ["Mn", "2s", 0.5, 0, 0.2568]], "relaxed_in": "r²SCAN", "before_relaxation": {"source": "a calculated one from the Alexandria database", "space_group": "Pmmm", "cell": {"a": 3.045, "b": 4.321, "c": 8.638}, "sites": [["Nb", "1a", 0, 0, 0], ["Nb", "2r", 0, 0.5, 0.2517], ["W", "1c", 0, 0, 0.5], ["Mn", "1f", 0.5, 0.5, 0], ["Mn", "1h", 0.5, 0.5, 0.5], ["Mn", "2s", 0.5, 0, 0.2567]]}}, "values": {"formation_energy_eV_per_atom": 0.084, "energy_above_hull_meV_per_atom": 127, "cohesive_energy_eV_per_atom": 4.94, "band_gap_eV": 0.0, "states_at_fermi_level_per_eV_per_atom": 0.38, "unenhanced_sommerfeld_coefficient_mJ_per_K2_per_mol_of_atoms": 0.9, "density_g_per_cm3": 10.16, "volume_Å3_per_atom": 13.94, "magnetic_order": "none", "formation_energy_with_spin_orbit_eV_per_atom": 0.084, "band_gap_with_spin_orbit_eV": 0.0, "states_at_fermi_level_with_spin_orbit_per_eV_per_atom": 0.39, "dimensions_of_bonding": 3, "is_polar": false, "nearest_neighbours_Å": {"W–Mn": 2.58, "Nb–Mn": 2.62}, "neighbours": {"Nb1": "8 Mn (4 at 2.63 and 4 at 2.67 Å) and 6 Nb (2 at 3.03 and 4 at 3.04 Å)", "Nb2": "8 Mn (2 at 2.62, 4 at 2.63 and 2 at 2.64 Å), 2 W at 3.02 Å and 4 Nb (2 at 3.03 and 2 at 3.04 Å)", "W": "8 Mn (4 at 2.58 and 4 at 2.63 Å), 4 Nb at 3.02 Å and 2 W at 3.03 Å", "Mn1": "8 Nb (4 at 2.63 and 4 at 2.64 Å) and 6 Mn (2 at 3.03 and 4 at 3.08 Å)", "Mn2": "4 Nb at 2.62 Å, 4 W at 2.63 Å and 6 Mn (4 at 2.99 and 2 at 3.03 Å)", "Mn3": "2 W at 2.58 Å, 6 Nb (4 at 2.63 and 2 at 2.67 Å) and 6 Mn (2 at 2.99, 2 at 3.03 and 2 at 3.08 Å)"}, "lowest_mixture_of_other_formulas": [{"formula": "NbMn2", "space_group": "Ama2", "share_of_atoms": 0.75, "formation_energy_eV_per_atom": -0.037}, {"formula": "NbW", "space_group": "Fd-3m", "share_of_atoms": 0.25, "formation_energy_eV_per_atom": -0.058, "structure_is_from": "OQMD"}], "energy_above_that_mixture_meV_per_atom": 127}, "notes_on_the_results": {"notes": ["No lower state came from starting with parallel or opposed spins."]}, "run_times": {"relaxation_and_ground_state": ["The learned potential PET-OMat, first guess at the structure, which DFT may not use (8 atoms): 10 s on 4 vCPUs (AMD EPYC).", "r²SCAN single point, 11 runs (8 atoms): from 8 s (288 k-points, light settings) to 36 s (288 k-points, spin-polarised, light settings) on 4 vCPUs, summing to 3.7 min.", "r²SCAN single point, 6 runs (16 atoms, spin-polarised, light settings): from 11 s to 24 s (both of those: 144 k-points) on 16 vCPUs, summing to 1.8 min.", "r²SCAN relaxation, 4 runs: from 5 s (8 atoms, 324 k-points, 5 steps) to 50 s (16 atoms, 144 k-points, spin-polarised, 8 steps) on 16 vCPUs, summing to 1.9 min.", "r²SCAN single point, 3 runs (8 atoms, spin-polarised, light settings): from 36 s to 6.7 min (both of those: 252 k-points) on 4 vCPUs, summing to 8.4 min.", "r²SCAN single point with band energies (8 atoms, 420 k-points, bands at 345 k-points): 7 s on 16 vCPUs (AMD EPYC).", "r²SCAN single point with density of states (8 atoms, 216 k-points, 1,728-point k-mesh for the density of states): 8 s on 16 vCPUs (AMD EPYC).", "r²SCAN+SOC single point with density of states (8 atoms, 216 k-points, 1,728-point k-mesh for the density of states): 45 s on 16 vCPUs (AMD EPYC).", "Together these used 2.1 vCPU-hours."]}}